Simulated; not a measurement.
{"formula": "K2Ag2PbF6", "space_group": "C2/m", "property": "refractive index and optical absorption", "method": {"name": "r²SCAN by independent particles, moved to HSE06's gap, without excitons, local fields, phonons or spin–orbit coupling", "program": "dft", "known_error": "In our tests on 54 crystals with direct gaps over 1.2 eV, it missed the refractive index measured below the gap by 3% on average, while Abbe numbers were about a quarter too high, and absorption near the edge was often only half the measured."}, "notes": ["If p, d or f levels of Pb form a band edge, spin–orbit coupling mixes them, which can brighten a weak or forbidden transition, though not one that parity forbids, and can shrink the spread between polarisations.", "The onsets rest on HSE06's gap, which is too narrow in such halides, and leave out excitons, which lower a real edge and so take back part of that error. In our tests on five, that gap lay from 1.5 eV under the measured edge of absorption to 0.3 above it.", "In our tests on five halides of Tl or Pb, HSE06's gap with the coupling was 0.4 to 1.0 eV narrower than the measured one.", "Coordinates of k are in the reciprocal axes of the conventional cell.", "The remaining notes are on the crystal's structure and ground state.", "r²SCAN puts Cu's and Ag's filled d levels too high, so such a compound's gap is typically 1 to 2 eV too narrow, and can close.", "With spin–orbit coupling a gap in r²SCAN is usually too narrow, so it needn't be nearer the real one than the gap without."], "caution": "Some of these results are doubtful; see the notes after them.", "structure": {"cell": {"a": 11.871, "b": 6.208, "c": 6.118, "beta": 115.42}, "sites": [["K", "4i", 0.2347, 0, 0.6564], ["Ag", "4i", 0.4189, 0, 0.2571], ["Pb", "2a", 0, 0, 0], ["F", "4i", 0.2171, 0, 0.068], ["F", "8j", 0.0787, 0.2607, 0.3315]], "relaxed_in": "r²SCAN", "starting_structure": "a calculated one from the Alexandria database"}, "values": {"refractive_index_at_long_wavelengths": 1.65, "electronic_permittivity": 2.71, "refractive_index_at_589_nm": 1.68, "refractive_index_at_589_nm_by_polarisation": {"along b": 1.66, "at 31° from c": 1.68, "at 57° from a": 1.69}, "birefringence_at_long_wavelengths": 0.034, "birefringence_at_589_nm": 0.033, "abbe_number": 28, "onset_of_direct_absorption_at_1_per_μm_eV": 4.42, "onset_above_band_gap_eV": 0.21, "onset_of_direct_absorption_at_10_per_μm_eV": 4.63, "direct_absorption_at_589_nm_per_μm": 0, "efficiency_of_an_ideal_solar_cell_0.5_μm_thick_by_direct_absorption_percent": 0.0}, "ground_state": {"method": "r²SCAN", "program": "dft", "energy_above_hull_meV_per_atom": 86, "magnetic_order": "none"}, "notes_on_the_results": {"notes": ["Every transition is moved up by 1.09 eV, which makes the least direct gap 4.42 eV, as in HSE06. The band gap in HSE06 is 4.22 eV, and without phonons nothing is absorbed between the two.", "The transition across r²SCAN's least direct gap, at the zone-boundary point k = (0.5, 0.5, 0), is weak: its Kane energy 2|p|²/m is 0.81 eV, as a mean over polarisations. No transition at that point up to 3.0 eV higher has a mean Kane energy of 1 eV.", "Some polarisation reaches 1 per μm at 4.42 eV, and at 4.70 eV all of them do, a spread of 0.28 eV. The first polarisation lies along b and the last at 9° from c, 90° apart.", "Up to 11 eV, the mean ε₂, smoothed by 0.1 eV, has peaks of 1.8 at 4.9 eV, 2.5 at 8.1 eV, 2.2 at 9.3 eV and 1.9 at 10.4 eV.", "Spin–orbit coupling, which is left out, narrows the least direct gap by 0.12 eV, and may move the onsets by as much."]}, "run_times": {"this_property": ["HSE06 single point with band energies (11 atoms, 3×3×3 k-mesh, bands at 8 k-points): 19 s on 16 vCPUs (Intel Xeon).", "r²SCAN single point with independent-particle optics (11 atoms, 96 k-points, 48-point k-mesh for the optics, 97 bands, k·p interpolation between the k-points): 63 s on 4 vCPUs (Intel Xeon).", "r²SCAN single point with independent-particle optics (11 atoms, 96 k-points, 1 k-point for the optics, 20 empty bands): 25 s on 4 vCPUs (Intel Xeon).", "Together these used 11 vCPU-minutes."]}}